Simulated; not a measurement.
{"formula": "V4GaC2", "space_group": "Cmcm", "property": "relaxed structure and formation energy", "method": {"name": "r²SCAN", "program": "dft", "known_error": "On magnetic metals in our tests, it missed measured formation enthalpies by 0.08 eV per atom and volumes by 2% on average. Its competing phases and elements may have used any of our builds. Put on one zero, their energies agreed within 0.13 meV per atom in nine of ten, but about one magnetic run in fifty ended in another state."}, "notes": ["A learned potential took the relaxation's first steps, and DFT finished it. No distortion of lower symmetry was looked for, except any that an order of spins or orbitals brings, so the crystal may be unstable against one.", "The hull is built from a list of measured and predicted phases of these elements, in the same method. Most of those were relaxed by a learned potential and then loosely by DFT, which in a few left the potential's cell as it was.", "In our tests the cohesive energies of 22 transition metals missed by 0.4 eV per atom on average, and a compound carries its elements' errors in proportion.", "The states at the Fermi level are averaged over about 0.1 eV.", "A label such as V1 counts that element's sites, in the structure's order.", "The formation energy is relative to bcc V, α-Ga and graphite.", "Our list of phases has no other structure of this formula, so none was compared."], "caution": "Some of these results are doubtful; see the notes after them.", "structure": {"cell": {"a": 3.044, "b": 9.905, "c": 10.394}, "sites": [["V", "4a", 0, 0, 0], ["V", "4c", 0, 0.4099, 0.25], ["V", "8f", 0, 0.2565, 0.605], ["Ga", "4c", 0, 0.1077, 0.25], ["C", "8f", 0, 0.3655, 0.0595]], "relaxed_in": "r²SCAN", "before_relaxation": {"source": "a calculated one from the Alexandria database", "space_group": "Cmcm", "cell": {"a": 3.056, "b": 9.967, "c": 10.484}, "sites": [["V", "4a", 0, 0, 0], ["V", "4c", 0, 0.409, 0.25], ["V", "8f", 0, 0.2564, 0.6045], ["Ga", "4c", 0, 0.108, 0.25], ["C", "8f", 0, 0.366, 0.0594]]}}, "values": {"formation_energy_eV_per_atom": -0.529, "energy_above_hull_meV_per_atom": 51, "cohesive_energy_eV_per_atom": 5.78, "band_gap_eV": 0.0, "states_at_fermi_level_per_eV_per_atom": 0.55, "unenhanced_sommerfeld_coefficient_mJ_per_K2_per_mol_of_atoms": 1.3, "density_g_per_cm3": 6.31, "volume_Å3_per_atom": 11.19, "magnetic_order": "antiferromagnetic", "kind_of_order_is_decided_in_this_method": false, "net_moment_μB_per_formula_unit": 0.0, "dimensions_of_bonding": 3, "is_polar": false, "nearest_neighbours_Å": {"V–C": 2.0, "V–Ga": 2.48}, "neighbours": {"V1": "4 C at 2.12 Å, 12 V at 2.77 to 3.14 Å and 2 Ga at 2.81 Å", "V2": "2 C at 2.03 Å (155° apart), 3 Ga (2 at 2.48 and 1 at 2.99 Å) and 10 V (4 at 2.70, 2 at 3.04 and 4 at 3.14 Å)", "V3": "3 C (2 at 2.00 and 1 at 2.02 Å), 2 Ga at 2.53 Å and 10 V at 2.66 to 3.05 Å", "Ga": "9 V at 2.48 to 2.99 Å", "C": "6 V at 2.00 to 2.12 Å [CV₆ octahedron, angles 83 to 99°]"}, "shortest_distances_of_other_pairs_Å": {"Ga–Ga": 3.04}, "lowest_mixture_of_other_formulas": [{"formula": "V2GaC", "space_group": "P6_3/mmc", "share_of_atoms": 0.571, "formation_energy_eV_per_atom": -0.586, "structure_is_from": "the Materials Project"}, {"formula": "V2C", "space_group": "Pnma", "share_of_atoms": 0.429, "formation_energy_eV_per_atom": -0.572, "structure_is_by_analogy": true}], "energy_above_that_mixture_meV_per_atom": 51}, "notes_on_the_results": {"notes": ["Through its 4 C, V1 shares edges with 4 V, and corners with 12 V (V–C–V 95 to 176°). Through its 2 C, V2 shares corners with 10 V (V–C–V 84 to 160°). Through its 3 C, V3 shares edges with 3 V, and corners with 9 V (V–C–V 84 to 176°). That count leaves out Ga.", "The V₂C in the mixture lies 9 meV per atom below a measured form, which is in space group Pbcn (COD 1533881).", "The magnetic order is undecided, since the lowest states are too close to rank with confidence. Only some starts reach its moments, and DFT often gives such a metal moments that the real one lacks, so this one's may not be real."]}, "run_times": {"relaxation_and_ground_state": ["The learned potential PET-OMat, first guess at the structure, which DFT may not use (14 atoms): 8 s on 4 vCPUs (AMD EPYC).", "r²SCAN single point, 9 runs (14 atoms): from 9 s (192 k-points, light settings) to 55 s (192 k-points, spin-polarised, light settings) on 4 vCPUs (AMD EPYC), summing to 4.2 min.", "r²SCAN single point, 12 runs: from 11 s (14 atoms, 576 k-points) to 69 s (28 atoms, 96 k-points, spin-polarised, light settings) on 16 vCPUs (AMD EPYC), summing to 6.3 min.", "r²SCAN relaxation, 2 runs: 12 s (14 atoms, 240 k-points, 5 steps) and 78 s (28 atoms, 288 k-points, spin-polarised, 4 steps) on 16 vCPUs (AMD EPYC).", "r²SCAN single point with band energies (28 atoms, 288 k-points, bands at 147 k-points, spin-polarised): 89 s on 16 vCPUs (AMD EPYC).", "Together these used 2.8 vCPU-hours."]}}